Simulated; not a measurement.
{"formula": "Hf3Ti4Bi2", "space_group": "C2/m", "property": "magnetic ground state among collinear orders", "method": {"name": "r²SCAN", "program": "dft", "known_error": "On metals with no moment on V to Ni or in an f shell in our tests, it told rightly whether a magnet has a net moment or is an antiferromagnet in 4 of 7, gave moments to 7 of 18 that have no magnetic order, and made weak magnets' moments several times too large. Its competing phases and elements may have used any of our builds. Put on one zero, their energies agreed within 0.13 meV per atom in nine of ten, but about one magnetic run in fifty ended in another state."}, "notes": ["The moments are spins alone, and a site's is that within a sphere whose radius is about 0.4 of its atom's shortest bond.", "A label such as Ti1 counts that element's sites, in the structure's order.", "The values with spin–orbit coupling rest on a further run, with no atom moved and the spins started along c. All the others leave it out.", "r²SCAN can give a metal moments that are too large, or that the real one lacks, and can choose the wrong order."], "caution": "Some of these results are doubtful; see the notes after them.", "values": {"magnetic_order": "antiferromagnetic", "kind_of_order_is_decided_in_this_method": true, "net_moment_μB_per_formula_unit": 0.0, "site_moments_μB": {"Ti1": [0.76, -0.76], "Ti2": [0.85, -0.85]}, "with_spin_orbit": {"sizes_of_spin_moments_μB": {"Ti": 0.81}}, "without_it_on_the_same_k_points": {"sizes_of_spin_moments_μB": {"Ti": 0.8}}, "list_of_orders": [{"order": "the ground state's order (spins opposed in none of the Ti1–Ti2 pairs at 2.92 Å, none of the Ti2–Ti2 pairs at 2.95 Å, all of the Ti1–Ti1 pairs at 3.55 Å and all of the Ti2–Ti2 pairs at 4.61 Å)", "energy_meV_per_magnetic_atom": -8.0}, {"order": "spins opposed in half of the Ti1–Ti2 pairs at 2.92 Å, half of the Ti2–Ti2 pairs at 2.95 Å, all of the Ti1–Ti1 pairs at 3.55 Å and all of the Ti2–Ti2 pairs at 4.61 Å (0.3 μB on Hf)", "energy_meV_per_magnetic_atom": -5.3}, {"order": "spins opposed in none of the Ti1–Ti2 pairs at 2.92 Å, none of the Ti2–Ti2 pairs at 2.95 Å, all of the Ti1–Ti1 pairs at 3.55 Å and none of the Ti2–Ti2 pairs at 4.61 Å", "energy_meV_per_magnetic_atom": -2.8}, {"order": "parallel spins", "energy_meV_per_magnetic_atom": 0}, {"order": "spins opposed in all of the Ti1–Ti2 pairs at 2.92 Å, none of the Ti2–Ti2 pairs at 2.95 Å, all of the Ti1–Ti1 pairs at 3.55 Å and all of the Ti2–Ti2 pairs at 4.61 Å", "energy_meV_per_magnetic_atom": 2.3}]}, "structure": {"cell": {"a": 10.504, "b": 3.75, "c": 9.973, "beta": 109.37}, "sites": [["Hf", "2a", 0, 0, 0], ["Hf", "4i", 0.35, 0, 0.4583], ["Ti", "4i", 0.0017, 0, 0.68], ["Ti", "4i", 0.3343, 0, 0.1042], ["Bi", "4i", 0.3226, 0, 0.7742]], "relaxed_in": "r²SCAN", "starting_structure": "a calculated one from the Alexandria database"}, "ground_state": {"method": "r²SCAN", "program": "dft", "energy_above_hull_meV_per_atom": 88}, "notes_on_the_results": {"notes": ["By their coarse meshes of k-points, the list's energies can be several meV off.", "Spins are parallel out to 2.94 Å, and opposed in all of the Ti1–Ti1 pairs at 3.58 Å and in none at 3.75 Å.", "This is the lowest state found from 27 collinear starts. The list's distances and energies, per Ti, are from rougher runs with fewer k-points, on the structure relaxed from parallel spins. With the two compared states relaxed and with the full k-points, this state lies 12.0 meV per Ti below parallel spins. The list leaves out further states, from −2.8 up."]}}